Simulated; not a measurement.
{"formula": "CuV2F12", "space_group": "P-1", "property": "a calculation that gave no result", "of": {"calculation": "magnetocrystalline anisotropy", "settings": {"functional": "r2SCAN", "self-consistent": false}}, "method": {"name": "magnetocrystalline anisotropy, for the crystal as relaxed in r²SCAN+U+rVV10 (U = 3 eV on Cu and 1 eV on V)", "program": "dft"}, "notes": ["The remaining notes are on the crystal's structure and ground state.", "In our tests on five chlorides and bromides, the gap in r²SCAN with a U was up to 1.5 eV too narrow. We have tested no fluoride, whose gap may be several eV too narrow.", "r²SCAN+U+rVV10 can choose the wrong magnetic order, or give one to a crystal that really has none."], "caution": "The crystal's structure or ground state is in some doubt; see the notes after the results.", "structure": {"cell": {"a": 4.825, "b": 5.138, "c": 8.444, "alpha": 75.36, "beta": 88.1, "gamma": 63.05}, "sites": [["Cu", "1a", 0, 0, 0], ["V", "2i", 0.2289, 0.5116, 0.732], ["F", "2i", 0.17, 0.2671, 0.2795], ["F", "2i", 0.1937, 0.2556, 0.9313], ["F", "2i", 0.2062, 0.2697, 0.6315], ["F", "2i", 0.2592, 0.7376, 0.8694], ["F", "2i", 0.2858, 0.7404, 0.5624], ["F", "2i", 0.3593, 0.715, 0.2118]], "relaxed_in": "r²SCAN+U+rVV10 (U = 3 eV on Cu and 1 eV on V)", "starting_structure": "a guess, made by putting other elements into another crystal's structure, and relaxing or resizing it with learned potentials"}, "ground_state": {"method": "r²SCAN+U+rVV10", "program": "dft", "energy_above_hull_meV_per_atom": 0, "magnetic_order": "ferromagnetic", "kind_of_order_is_decided_in_this_method": false}, "notes_on_the_results": {"notes": ["The anisotropy is not settled, since second variation couldn't be solved, and self-consistent runs alone aren't made for an order of so low a symmetry. The finest k-mesh has 75 points, with a smearing of 0.05 eV.", "The remaining notes are on the crystal's structure and ground state.", "The magnetic order is undecided, since the lowest states are too close to rank with confidence."]}, "run_times": {"this_calculation": ["r²SCAN single point with force-theorem magnetic anisotropy, stopped by an error (15 atoms, 75 k-points, spin-polarised): 28 s on 16 vCPUs (AMD EPYC).", "r²SCAN single point (15 atoms, 75 k-points, spin-polarised): 17 s on 16 vCPUs (AMD EPYC).", "pymatgen, Ewald sums of magnetic dipoles: 1 s on 4 vCPUs (AMD EPYC).", "Together these used 12 vCPU-minutes."]}}